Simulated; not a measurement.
{"formula": "YScTe3", "space_group": "P2_1/m", "property": "surface energy and band edges", "of": {"face": "(1 0 -2)", "termination": "Te, with YTe at 2.02 Å, Sc at 2.49 Å and Te at 2.94 Å beneath it as cut"}, "method": {"name": "r²SCAN+rVV10 on a slab, with HSE06 for the band edges that are marked so", "program": "dft", "known_error": "In our tests on ten faces, ionisation energies were on average 0.4 eV off in HSE06 and 0.8 in r²SCAN, and up to 1.1 and 1.7 too low (MgO), and seven faces' affinities 0.3 and 0.4 eV off on average, and up to 0.9 and 1.2; the surface energy is untested."}, "notes": ["The cut isn't flat, but goes round some atoms.", "The cut breaks 2.9 Sc–Te (2.96 Å) and 2.9 Y–Te (2.99 Å) bonds per nm², for the two new faces together.", "The slab is bare and stoichiometric. A learned potential (PET-OMat) chose its cut and starting positions, from which r²SCAN+rVV10 relaxed it, with its middle held. A reconstruction may have been missed.", "The remaining notes are on the crystal's structure and ground state.", "Without spin–orbit coupling, a narrow gap in r²SCAN+rVV10 of a compound of Sb, Te, Hg or Tl can be too wide as well as too narrow.", "With spin–orbit coupling a gap in r²SCAN+rVV10 is usually too narrow, so it needn't be nearer the real one than the gap without."], "values": {"surface_energy_J_per_m2": 0.53, "ionisation_energy_eV": 5.84, "electron_affinity_eV": 5.18, "ionisation_energy_hse06_eV": 6.02, "electron_affinity_hse06_eV": 4.97, "gap_at_face_eV": 0.66, "tensile_surface_stress_averaged_over_directions_N_per_m": 0.4, "outer_atoms_move_out_from_slab_middle_A": {"Te": -0.36}}, "structure": {"cell": {"a": 7.252, "b": 4.233, "c": 10.797, "beta": 101.26}, "sites": [["Y", "2e", 0.1396, 0.25, 0.1485], ["Sc", "2e", 0.2701, 0.25, 0.5111], ["Te", "2e", 0.5319, 0.25, 0.3365], ["Te", "2e", 0.7403, 0.25, 0.0103], ["Te", "2e", 0.9571, 0.25, 0.6504]], "relaxed_in": "r²SCAN+rVV10", "starting_structure": "a calculated one from the Alexandria database", "slab": {"atoms": 50, "thickness_A": 23.6, "surface_cell": {"a": 4.23, "b": 16.3, "gamma": 90.0}}}, "ground_state": {"method": "r²SCAN+rVV10", "program": "dft", "energy_above_hull_meV_per_atom": 42, "magnetic_order": "none"}, "notes_on_the_results": {"notes": ["The values leave out spin–orbit coupling, which takes the crystal's gap from 0.66 to 0.42 eV, and can move both band edges.", "Another cut of this face gives 0.52 J/m²."]}, "run_times": {"this_property": ["The learned potential PET-OMat, first guess at the structure, which DFT may not use (10 atoms): 8 s on 4 vCPUs (Intel Xeon).", "The learned potential PET-OMat, screening and relaxations of candidate slabs, 3 runs (at most 128 atoms): from 31 s (1 face) to 1.8 min (13 faces) on 16 vCPUs, summing to 3.6 min.", "r²SCAN+rVV10 relaxation in a fixed cell, 8 runs (cell with vacuum): from 25 s (10 atoms, 24 k-points, 8 steps) to 3.2 min (50 atoms, 12 k-points, 6 steps) on 16 vCPUs (Intel Xeon), summing to 11 min.", "r²SCAN+rVV10 single point, 8 runs: from 22 s (10 atoms, 126 k-points) to 70 s (50 atoms, 14 k-points, cell with vacuum) on 16 vCPUs (Intel Xeon), summing to 5.1 min.", "r²SCAN+rVV10 single point, 7 runs: from 28 s (10 atoms, 112 k-points) to 80 s (20 atoms, 8 k-points, cell with vacuum) on 4 vCPUs (Intel Xeon), summing to 5.5 min.", "r²SCAN+rVV10 single point with band energies, 4 runs (cell with vacuum): from 44 s (20 atoms, 28 k-points, bands at 26 k-points) to 2.5 min (50 atoms, 14 k-points, bands at 21 k-points) on 16 vCPUs (Intel Xeon), summing to 6.5 min.", "r²SCAN+rVV10 single point with band energies, 2 runs (10 atoms, bands at 1 k-point): 18 s (48 k-points) and 38 s (70 k-points) on 4 vCPUs (Intel Xeon).", "HSE06 single point with band energies (10 atoms, 48 k-points, bands at 2 k-points): 35 s on 16 vCPUs (Intel Xeon).", "HSE06 single point, 4 runs (cell with vacuum): from 29 s (10 atoms, 12 k-points) to 1.7 min (30 atoms, 4 k-points) on 16 vCPUs (Intel Xeon), summing to 5.3 min.", "Together these used 8.9 vCPU-hours.", "These runs were for 4 cuts of its faces together."]}}